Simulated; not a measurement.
{"formula": "ScPSe2S2", "space_group": "P-1", "property": "electronic permittivity and Born charges", "method": {"name": "HSE06 perturbation theory, with the ions held, on the structure from r²SCAN+rVV10", "program": "dft", "known_error": "In our tests of HSE06 on 19 crystals without moments, the electronic permittivity was typically 2% from the measured one, and at worst 35% too low."}, "notes": ["The indices and the reflectance, at normal incidence, hold well below the gap and above the vibrations, and the polarisability is by Clausius and Mossotti's relation. A single permittivity is a mean over directions, and the single index and the reflectance follow from the mean electronic permittivity. The principal indices are listed lowest first, and the birefringence is their spread.", "Tensors have x along a and y in the plane of a and b, and a Born tensor is that of the atom at its site's listed position, with a row for each direction of the field. An element's sites are numbered in the structure's order.", "The structure's stability wasn't tested in HSE06.", "The remaining notes are on the crystal's structure and ground state.", "The gap in r²SCAN+rVV10 is typically 20 to 30% too narrow, by our tests."], "caution": "Some of these results are doubtful; see the notes after them.", "structure": {"cell": {"a": 6.354, "b": 6.606, "c": 6.871, "alpha": 86.88, "beta": 89.64, "gamma": 80.6}, "sites": [["Sc", "2i", 0.2081, 0.19, 0.062], ["P", "2i", 0.3057, 0.769, 0.8077], ["Se", "2i", 0.1092, 0.5264, 0.7731], ["Se", "2i", 0.4174, 0.2622, 0.3793], ["S", "2i", 0.0745, 0.0243, 0.7521], ["S", "2i", 0.406, 0.7862, 0.09]], "relaxed_in": "r²SCAN+rVV10", "starting_structure": "a calculated one from the Open Quantum Materials Database"}, "values": {"electronic_permittivity": 5.82, "refractive_index": 2.41, "principal_refractive_indices": [2.172, 2.442, 2.606], "birefringence": 0.434, "reflectance_below_the_gap": 0.171, "electronic_polarisability_Å3_per_formula_unit": 20.9, "electronic_permittivity_tensor": [[6.77, -0.01, -0.17], [-0.01, 5.89, 0.3], [-0.17, 0.3, 4.81]], "born_charges_e": [{"site": "Sc", "mean": 3.12, "tensor": [[4.09, 0.13, -0.09], [-0.15, 3.27, 0.18], [0.22, 0.41, 1.99]]}, {"site": "P", "mean": 2.33, "tensor": [[3.51, 0.2, -0.19], [0.38, 2.23, 0.46], [-0.47, 0.25, 1.25]]}, {"site": "Se1", "mean": -1.33, "tensor": [[-1.65, -0.23, 0.31], [-0.35, -1.82, 0.31], [0.22, 0.03, -0.54]]}, {"site": "Se2", "mean": -1.13, "tensor": [[-2.07, -0.23, -0.05], [-0.15, -0.42, -0.22], [0.04, -0.12, -0.9]]}, {"site": "S1", "mean": -1.57, "tensor": [[-1.89, -0.02, 0.13], [0.14, -1.99, -0.32], [0.01, -0.18, -0.82]]}, {"site": "S2", "mean": -1.41, "tensor": [[-2.0, 0.15, -0.11], [0.13, -1.27, -0.4], [-0.03, -0.39, -0.97]]}]}, "ground_state": {"method": "r²SCAN+rVV10", "program": "dft", "energy_above_hull_meV_per_atom": 5, "magnetic_order": "none"}, "notes_on_the_results": {"notes": ["Light that passes straight through the layers has indices of 2.423 and 2.601, which differ by 0.178.", "Where the gap without exact exchange is narrow or closed, as it is here, HSE06's electronic permittivity can be far off."]}, "run_times": {"this_property": ["HSE06 single point (12 atoms, 3×3×3 k-mesh): 21 s on 16 vCPUs (Intel Xeon).", "HSE06 DFPT permittivity and Born charges with their ground state (12 atoms, 3×3×3 k-mesh, further k-points of its own for the field's response): 4.1 min on 32 vCPUs (Intel Xeon).", "Together these used 2.3 vCPU-hours."]}}